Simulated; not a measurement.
{"formula": "LaZn3As3", "space_group": "Pnma", "property": "point defect", "of": {"defect": "C on As's site", "site": ["As", "4c", 0.4139, 0.25, 0.382]}, "method": {"name": "r²SCAN supercell at one k-point, searched from several starting structures in PBEsol, corrected for its size, and set against HSE06's band edges", "program": "VASP 6.6.1, with our DFT code for the band edges and the permittivity, and pydefect 0.10.1 for the correction", "known_error": "Twenty-four acceptors' levels were 0.26 eV from measured ones on average, and mostly too deep; formation energies were 0.5 eV off for Schottky and Frenkel pairs, nearly all in halides, and a like calculation of neutral oxygen vacancies was 0.8 eV off."}, "notes": ["Charges from +1 to −1 were calculated, in a supercell of 84 atoms whose images lie 11.6 Å apart. There, at one mean-value k-point, away from Γ, VASP relaxed twelve defect structures with PBEsol, and then, with r²SCAN, the best at each charge that the defect held. A relaxation stops, often at its first step in the second functional, once it is predicted to gain under 4 meV more in the first or 8 meV in the second, and that gain is counted. One that runs out of steps may have up to 50 meV left. The size correction (after Kumagai and Oba) uses a static permittivity of 23 to 32 by axis, from our DFT code's perturbation theory with r²SCAN. That functional gives this crystal a direct gap of only 0.50 eV, so the permittivity is a rough one, from a coarse k-mesh that avoids the points of high symmetry. Of three sites it is on the one that is lowest at a charge of −1, by 0.19 and 0.55 eV in PBEsol. Its other charges were started only there, and on another site its levels may differ.", "Only the nearest neighbours are listed, so longer bonds may be left out."], "caution": "Some of these results are doubtful; see the notes after them.", "structure": {"cell": {"a": 12.613, "b": 4.1, "c": 11.563}, "sites": [["La", "4c", 0.1622, 0.25, 0.0602], ["Zn", "4c", 0.0511, 0.25, 0.7655], ["Zn", "4c", 0.2211, 0.25, 0.3485], ["Zn", "4c", 0.4339, 0.25, 0.9643], ["As", "4c", 0.138, 0.25, 0.5664], ["As", "4c", 0.3543, 0.25, 0.7634], ["As", "4c", 0.4139, 0.25, 0.382]], "relaxed_in": "r²SCAN", "starting_structure": "a measured one from the Crystallography Open Database"}, "values": {"host_band_gap_eV": 0.44, "stable_charges": [0, -1], "transition_levels": [{"charges": "0/-1", "above_valence_band_eV": 0.01, "below_conduction_band_eV": 0.44, "kind": "shallow acceptor"}], "formation_energy_with_fermi_level_at_valence_band_top_eV": {"0": 2.54, "-1": 2.55}, "formation_energy_with_fermi_level_in_mid_gap_eV": 2.33, "growth_for_these_energies": {"favours_the_defect": "most", "chemical_potentials_from_elements_at_0_K_eV": {"C": 0.0, "As": -0.63}, "in_equilibrium_with": ["elemental C", "solid LaAs from the Materials Project", "solid LaZn₁₃ from the Materials Project"]}}, "ground_state": {"method": "r²SCAN", "program": "our DFT code", "energy_above_hull_meV_per_atom": 0, "magnetic_order": "none"}, "notes_on_the_results": {"notes": ["Aligned by the mean electrostatic potential, HSE06's valence-band top lies 0.08 eV below r²SCAN's, and its conduction-band bottom 0.02 eV above r²SCAN's, whose gap is 0.35 eV with the supercell's settings. Unless it is said below, a deep level stays put while those edges move, so its depth changes by that edge's shift.", "The level (0/−1) is shallow: no deeper state of its hole was found by a search that began in PBEsol, and a hydrogen-like model with a calculated band mass of 0.4 free-electron masses binds it by under 0.01 eV.", "At a charge of −1, it has 3 Zn at 2.06 to 2.18 Å and 3 La at 2.65 to 2.79 Å, where As had 3 Zn at 2.46 to 2.49 Å and 3 La at 3.06 to 3.20 Å.", "Much of the conduction-band bottom lies on La, whose 4f levels r²SCAN misplaces, so the defect's levels are less sure than usual.", "With the Fermi level at the valence-band top, the formation energy is 4.56 eV at a charge of +1. By these runs that charge is never stable, and in a larger cell the defect may not keep it.", "Another form of this crystal is 3 meV per atom lower, so this one may be unstable to a distortion that this supercell can't hold.", "The remaining notes are on the crystal's structure and ground state.", "In r²SCAN, a gap as narrow as this crystal's is often half the real one, or less."]}, "run_times": {"this_property": ["Our DFT code, r²SCAN single point (28 atoms, 20 k-points): 16 s on 4 vCPUs (Intel Xeon 6975P-C).", "Our DFT code, HSE06 single point with band energies (28 atoms, 24 k-points, bands at 1 k-point): 7.1 min on 32 vCPUs (Intel Xeon).", "Our DFT code, r²SCAN single point with band energies (28 atoms, 32 k-points, bands at 4 k-points): 42 s on 4 vCPUs (Intel Xeon).", "Our DFT code, r²SCAN DFPT permittivity and Born charges with their ground state (28 atoms, 12 k-points): 12 min on 16 vCPUs (Intel Xeon).", "Our DFT code, r²SCAN DFPT Γ-point phonons with their ground state (28 atoms, 12 k-points): 39 min on 16 vCPUs (Intel Xeon).", "pydefect, finite-size charge corrections, 11 runs: 2 to 4 s each on 4 vCPUs, summing to 27 s.", "Its runs, timed or not, include those on the perfect crystal, and any on an element, but not those behind its hull of competing phases."]}}